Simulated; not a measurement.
{"title": "Te in place of As, by its depth in GaAs(001)-β2(2×4)", "sort": "surface segregation", "process": "epitaxy on GaAs from the vapour, or its doping, pretreatment or contamination", "equation": "Te (deep) + As (shallow) → Te (shallow) + As (deep)", "surface": "GaAs(001)-β2(2×4): two As dimers on top and one in a trench. It is clean.", "series": [{"series": "surface segregation, as the dopant changes (its sublattice: anion sites; crystal: GaAs; face: (001)-β2(2×4); cover: none)", "what_changes": "the dopant", "here": "Te"}, {"series": "surface segregation, as the face changes (dopant: Te; its sublattice: anion sites; crystal: GaAs; cover: none)", "what_changes": "the face", "here": "(001)-β2(2×4)"}], "method": {"slab": "The slab has 11 atomic layers, and was built at the bulk's r²SCAN+rVV10 lattice constants. Its lowest two layers are held, as is the underside's ending of H on three dangling bonds in four. The top's reconstruction and cover were chosen, and weren't tested against others. The dopant was relaxed from the lattice's sites, and from those with four neighbours in the lattice also with one bond stretched. No other form, such as an interstitial, was searched for. For this record DFT relaxed all but the 56 held atoms of the slab's 188 (Ga₇₆As₈₇H₂₄Te), in a periodic cell of 15.97 by 15.97 Å at 90° (2.55 nm²) that is 27.5 Å high.", "dft": "Plane-wave PAW DFT in our DFT code, with a cutoff of 510 eV (around which the plane waves fade out), the single k-point (0.25, 0.25), Gaussian smearing of 0.02 eV and a dipole correction. Structures were converged on r²SCAN+rVV10's own forces, to 0.03 eV/Å unless a doubt says otherwise, by our optimiser, in which a learned potential only chooses the next point. Each energy is then a single point with a search for lower electronic states, magnetic ones included. The values in HSE06-D3(BJ), rev-vdW-DF2 and RPBE are such single points on r²SCAN+rVV10's structures, and not those methods' own minima or saddles. RPBE has no dispersion term, so can put a state that dispersion binds, as it does a large adsorbed molecule, far too high.", "search": "Each slab was relaxed by DFT from the built lattice, with no search for rebuilt forms, so a lower form may exist.", "warnings": "The optimiser's points go through the program's interface for dynamics, which can warn of a trajectory's energy whenever the search jumps to an unrelated structure. A real change of electronic state at a given structure shows against its single point, and is then listed as a doubt."}, "known_errors": ["This sort of step missed our check against measurements. Against 6 measured segregation enthalpies on Si(001) and Ge(001), r²SCAN+rVV10 was off by 0.29 eV on average (53% of their mean size), and too low in 4. On the same structures the error was 0.30 eV (53%) in HSE06-D3(BJ), 0.26 eV (47%) in rev-vdW-DF2, 0.28 eV (51%) in RPBE. Of 9 differences over 0.3 eV between those cases, r²SCAN+rVV10 had the right sign in 8, and was off by 0.39 eV (72%) on average. The references are all one laboratory's, from growth that may not have reached equilibrium, and no compound was checked.", "On our structures, mostly of non-metals, VASP's single points repeated 133 of r²SCAN+rVV10's barriers to 0.008 eV on average (1% of their mean size), and 159 reaction energies to 0.012 eV (1%). A finer k-mesh moved such values by under 0.01 eV on average (under 1%), and by 0.17 eV at most.", "Segregation energies can depend more on the k-mesh than that average, where the dopant gives a carrier. A dopant can also give its carrier to the surface's own states, and its energy then needn't have levelled off by the deep reference's layer.", "Energies are electronic ones, extrapolated to no smearing, with no zero-point, thermal or entropy terms and no spin–orbit coupling. They hold for this slab and coverage, and the slab's size wasn't varied for this case."], "doubts": ["Some of these results are doubtful; see the notes after them."], "values": [{"quantity": "segregation energy to the top atomic layer", "definition": "The neutral slab's energy with the Te atom there, less that with it in the seventh atomic layer, so it's negative where the shallower site is favoured. There is one Te atom to 255 Å² of the face, so neither state is the dilute bulk's. Where a layer has several such sites, the lowest counts.", "eV": {"r²SCAN+rVV10": -0.9, "HSE06-D3(BJ)": -0.9, "rev-vdW-DF2": -0.76, "RPBE": -0.75}, "agreement": "The slab's 3 methods with dispersion agree on the sign, and span 0.14 eV, or 16% of r²SCAN+rVV10's value. RPBE, without dispersion, has the same sign as r²SCAN+rVV10."}, {"quantity": "segregation energy to the third atomic layer (a fourfold site)", "definition": "As for the value before, at this site.", "eV": {"r²SCAN+rVV10": -0.34, "HSE06-D3(BJ)": -0.34, "rev-vdW-DF2": -0.28, "RPBE": -0.29}, "agreement": "The slab's 3 methods with dispersion agree on the sign, and span 0.06 eV, or 18% of r²SCAN+rVV10's value. RPBE, without dispersion, has the same sign as r²SCAN+rVV10."}, {"quantity": "segregation energy to the third atomic layer (a threefold site next to one anion)", "definition": "As for the value before, at this site.", "eV": {"r²SCAN+rVV10": -0.75, "HSE06-D3(BJ)": -0.75, "rev-vdW-DF2": -0.61, "RPBE": -0.59}, "agreement": "The slab's 3 methods with dispersion agree on the sign, and span 0.14 eV, or 19% of r²SCAN+rVV10's value. RPBE, without dispersion, has the same sign as r²SCAN+rVV10."}, {"quantity": "segregation energy to the fifth atomic layer", "definition": "As for the value before, at this site.", "eV": {"r²SCAN+rVV10": -0.24, "HSE06-D3(BJ)": -0.24, "rev-vdW-DF2": -0.2, "RPBE": -0.21}, "agreement": "The slab's 3 methods with dispersion agree on the sign, and span 0.04 eV, or 17% of r²SCAN+rVV10's value. RPBE, without dispersion, has the same sign as r²SCAN+rVV10."}], "states": {"about": "All of these are r²SCAN+rVV10's, unless a key names another method. An atom's number is its place in the cell, and a bonded neighbour is any atom within about 1.3 times the sum of the covalent radii, which at a saddle can be a mere contact. Bader's charges are left out where their basins were doubtful, and on a slab with covalent bonds between like atoms, where their signs can mislead. Löwdin's are on another scale, and are too positive by the electrons that their orbitals miss, as their mean shows. Atoms' moments are Hirshfeld's. A slab's gap and edges are those of the whole thin slab at its k-points, surface states and underside included, so they aren't the material's own. Those points omit Γ, so they can overstate even the slab's gap, and serve only to compare states. The dipole is the whole cell's, and is positive where its positive end is on top.", "each": [{"state": "Te in the top atomic layer", "formula": "Ga₇₆As₈₇H₂₄Te", "forms_relaxed_by_dft": 2, "bonded_neighbours_Å": {"Te4": "As6 2.66, Ga13 2.72, Ga14 2.74"}, "loewdin_charges_e": {"Te4": 0.23, "mean of all atoms": 0.03}, "moments_muB": {"cell": 1.0, "Ga14": 0.48}, "gap_eV": {"r²SCAN+rVV10": 0.87, "HSE06-D3(BJ)": 1.14}, "band_edges_from_the_vacuum_eV": {"r²SCAN+rVV10": {"highest_filled": -4.91, "lowest_empty": -4.04}, "HSE06-D3(BJ)": {"highest_filled": -4.99, "lowest_empty": -3.86}}, "dipole_e_Å": -0.72, "positions_Å": "Te4 8.03 6.78 21.30; As6 8.00 9.44 21.26; Ga13 5.94 6.18 19.66; Ga14 10.18 6.09 19.76"}, {"state": "Te in the third atomic layer (a fourfold site)", "formula": "Ga₇₆As₈₇H₂₄Te", "forms_relaxed_by_dft": 8, "bonded_neighbours_Å": {"Te27": "Ga11 2.63, Ga43 2.70, Ga44 2.83, Ga14 2.87"}, "loewdin_charges_e": {"Te27": 0.27, "mean of all atoms": 0.03}, "moments_muB": {"cell": 1.0, "Ga14": 0.47, "As4": 0.13}, "gap_eV": {"r²SCAN+rVV10": 0.85, "HSE06-D3(BJ)": 1.11}, "band_edges_from_the_vacuum_eV": {"r²SCAN+rVV10": {"highest_filled": -4.86, "lowest_empty": -4.01}, "HSE06-D3(BJ)": {"highest_filled": -4.94, "lowest_empty": -3.82}}, "dipole_e_Å": -0.92, "positions_Å": "Ga11 9.43 1.66 19.52; Ga14 9.95 6.42 20.12; Te27 10.07 4.02 18.55; Ga43 7.91 3.99 16.94; Ga44 12.35 3.86 16.88"}, {"state": "Te in the third atomic layer (a threefold site next to one anion)", "formula": "Ga₇₆As₈₇H₂₄Te", "forms_relaxed_by_dft": 2, "bonded_neighbours_Å": {"Te28": "As24 2.68, Ga44 2.71, Ga41 2.73"}, "loewdin_charges_e": {"Te28": 0.21, "mean of all atoms": 0.03}, "moments_muB": {"cell": 1.0, "Ga12": 0.45}, "gap_eV": {"r²SCAN+rVV10": 0.65, "HSE06-D3(BJ)": 0.9}, "band_edges_from_the_vacuum_eV": {"r²SCAN+rVV10": {"highest_filled": -4.6, "lowest_empty": -3.95}, "HSE06-D3(BJ)": {"highest_filled": -4.63, "lowest_empty": -3.73}}, "dipole_e_Å": -1.0, "positions_Å": "As24 14.06 0.52 18.42; Te28 14.06 3.20 18.52; Ga41 16.17 3.90 16.94; Ga44 12.00 3.91 16.90"}, {"state": "Te in the fifth atomic layer", "formula": "Ga₇₆As₈₇H₂₄Te", "forms_relaxed_by_dft": 8, "bonded_neighbours_Å": {"Te60": "Ga76 2.67, Ga75 2.72, Ga48 2.74, Ga44 2.78"}, "loewdin_charges_e": {"Te60": 0.28, "mean of all atoms": 0.03}, "moments_muB": {"cell": 1.0, "Ga14": 0.45}, "gap_eV": {"r²SCAN+rVV10": 0.73, "HSE06-D3(BJ)": 0.97}, "band_edges_from_the_vacuum_eV": {"r²SCAN+rVV10": {"highest_filled": -4.69, "lowest_empty": -3.96}, "HSE06-D3(BJ)": {"highest_filled": -4.73, "lowest_empty": -3.76}}, "dipole_e_Å": -1.13, "positions_Å": "Ga44 12.12 3.64 17.21; Ga48 12.22 8.33 17.05; Te60 12.11 5.96 15.69; Ga75 9.96 5.97 14.03; Ga76 14.19 5.94 14.02"}, {"state": "Te in the seventh atomic layer", "formula": "Ga₇₆As₈₇H₂₄Te", "forms_relaxed_by_dft": 12, "bonded_neighbours_Å": {"Te95": "Ga112 2.68, Ga79 2.68, Ga111 2.69, Ga75 2.73"}, "loewdin_charges_e": {"Te95": 0.3, "mean of all atoms": 0.03}, "moments_muB": {"cell": 1.0, "Ga14": 0.44}, "gap_eV": {"r²SCAN+rVV10": 0.66, "HSE06-D3(BJ)": 0.89}, "band_edges_from_the_vacuum_eV": {"r²SCAN+rVV10": {"highest_filled": -4.61, "lowest_empty": -3.95}, "HSE06-D3(BJ)": {"highest_filled": -4.63, "lowest_empty": -3.75}}, "dipole_e_Å": -1.32, "positions_Å": "Ga75 10.15 5.77 14.34; Ga79 10.03 10.19 14.16; Te95 10.05 7.94 12.69; Ga111 7.87 7.98 11.11; Ga112 12.27 7.98 11.20"}]}, "notes_on_the_results": {"doubts": ["In the deep reference an unpaired carrier is trapped on Ga14, 7.4 Å from the dopant. So that is no neutral dopant in the bulk, and each value depends on the reference's depth, through the two charges' attraction."]}, "run_times": ["r²SCAN+rVV10 relaxation in our DFT code, with the learned potential PET-MAD choosing the steps, 32 runs (188 atoms): 1,571 to 10,621 s each on 32 vCPUs (AMD EPYC, Intel Xeon).", "r²SCAN+rVV10 single point in our DFT code, with a search for lower electronic states, 32 runs (188 atoms): 269 to 1,035 s each on 32 vCPUs (AMD EPYC, AMD EPYC 9755, Intel Xeon).", "rev-vdW-DF2 single point in our DFT code, with a search for lower electronic states, 5 runs (188 atoms): 242 to 511 s each on 32 vCPUs (AMD EPYC, Intel Xeon).", "RPBE single point in our DFT code, with a search for lower electronic states, 5 runs (188 atoms): 232 to 643 s each on 32 vCPUs (AMD EPYC, Intel Xeon).", "HSE06-D3(BJ) single point in our DFT code, with a search for lower electronic states, 5 runs (188 atoms): 63 to 64 s each on one H100."]}